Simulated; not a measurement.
{"formula": "MnPd3Cu4", "space_group": "Immm", "property": "relaxed structure and formation energy", "method": {"name": "r²SCAN", "program": "dft", "known_error": "On magnetic metals in our tests, it missed measured formation enthalpies by 0.08 eV per atom and volumes by 2% on average. Its competing phases and elements may have used any of our builds. Put on one zero, their energies agreed within 0.13 meV per atom in nine of ten, but about one magnetic run in fifty ended in another state."}, "notes": ["A learned potential took the relaxation's first steps, and DFT finished it. No distortion of lower symmetry was looked for, except any that an order of spins or orbitals brings, so the crystal may be unstable against one.", "The hull is built from a list of measured and predicted phases of these elements, in the same method. Most of those were relaxed by a learned potential and then loosely by DFT, which in a few left the potential's cell as it was.", "In our tests the cohesive energies of 22 transition metals missed by 0.4 eV per atom on average, and a compound carries its elements' errors in proportion.", "The states at the Fermi level are averaged over about 0.1 eV.", "A label such as Pd1 counts that element's sites, in the structure's order.", "The formation energy is relative to antiferromagnetic δ-Mn (lower in r²SCAN than its usual form), fcc Pd (ferromagnetic in r²SCAN, unlike the real metal; the moments lower that metal by about 10 meV per Pd atom) and fcc Cu.", "Our list of phases has no other structure of this formula, so none was compared.", "r²SCAN can give a metal moments that are too large, or that the real one lacks, and can choose the wrong order."], "structure": {"cell": {"a": 3.67, "b": 3.844, "c": 14.987}, "sites": [["Mn", "2a", 0, 0, 0], ["Pd", "2c", 0.5, 0.5, 0], ["Pd", "4j", 0.5, 0, 0.1323], ["Cu", "4i", 0, 0, 0.2513], ["Cu", "4j", 0.5, 0, 0.3676]], "relaxed_in": "r²SCAN", "before_relaxation": {"source": "a calculated one from the Alexandria database", "space_group": "Immm", "cell": {"a": 3.696, "b": 3.883, "c": 15.188}, "sites": [["Mn", "2a", 0, 0, 0], ["Pd", "2c", 0.5, 0.5, 0], ["Pd", "4j", 0.5, 0, 0.1311], ["Cu", "4i", 0, 0, 0.2516], ["Cu", "4j", 0.5, 0, 0.3691]]}}, "values": {"formation_energy_eV_per_atom": -0.217, "energy_above_hull_meV_per_atom": 16, "cohesive_energy_eV_per_atom": 4.11, "band_gap_eV": 0.0, "states_at_fermi_level_per_eV_per_atom": 0.27, "unenhanced_sommerfeld_coefficient_mJ_per_K2_per_mol_of_atoms": 0.65, "density_g_per_cm3": 9.87, "volume_Å3_per_atom": 13.21, "magnetic_order": "antiferromagnetic", "kind_of_order_is_decided_in_this_method": true, "net_moment_μB_per_formula_unit": 0.0, "dimensions_of_bonding": 3, "is_polar": false, "nearest_neighbours_Å": {"Cu–Cu": 2.53, "Pd–Cu": 2.56, "Mn–Pd": 2.66}, "neighbours": {"Mn": "8 Pd (4 at 2.66 and 4 at 2.70 Å) and 4 Cu at 2.76 Å [cuboctahedron]", "Pd1": "4 Mn at 2.66 Å, 4 Cu at 2.70 Å and 4 Pd at 2.76 Å [cuboctahedron]", "Pd2": "8 Cu (2 at 2.56, 2 at 2.60 and 4 at 2.66 Å), 2 Mn at 2.70 Å and 2 Pd at 2.76 Å [cuboctahedron]", "Cu1": "8 Cu (2 at 2.53, 2 at 2.62 and 4 at 2.66 Å) and 4 Pd (2 at 2.56 and 2 at 2.60 Å) [cuboctahedron]", "Cu2": "4 Cu (2 at 2.53 and 2 at 2.62 Å), 6 Pd (4 at 2.66 and 2 at 2.70 Å) and 2 Mn at 2.76 Å [cuboctahedron]"}, "shortest_distances_of_other_pairs_Å": {"Mn–Mn": 3.67}, "lowest_mixture_of_other_formulas": [{"formula": "MnPd2Cu", "space_group": "P4/mmm", "share_of_atoms": 0.5, "formation_energy_eV_per_atom": -0.364, "structure_is_from": "OQMD"}, {"formula": "PdCu3", "space_group": "P4/mmm", "share_of_atoms": 0.5, "formation_energy_eV_per_atom": -0.102, "structure_is_from": "the Materials Project"}], "energy_above_that_mixture_meV_per_atom": 16}, "notes_on_the_results": {"notes": ["The relaxed crystal is itself among the listed phases, one from Alexandria.", "Its electrons could fill whole bands, but these overlap the next by at least 1.16 eV."]}, "run_times": {"relaxation_and_ground_state": ["The learned potential PET-OMat, first guess at the structure, which DFT may not use (8 atoms): 7 s on 4 vCPUs (AMD EPYC).", "r²SCAN single point, 2 runs (8 atoms, spin-polarised): 17 s (100 k-points) and 52 s (1,125 k-points) on 4 vCPUs (Intel Xeon).", "r²SCAN relaxation (8 atoms, 384 k-points, spin-polarised, 6 steps): 42 s on 4 vCPUs (AMD EPYC).", "r²SCAN single point, 5 runs (16 atoms, spin-polarised): from 17 s to 29 s (both of those: 200 k-points, light settings) on 16 vCPUs (Intel Xeon), summing to 2.1 min.", "r²SCAN single point, 4 runs (8 atoms, spin-polarised, light settings): from 25 s (320 k-points) to 31 s (400 k-points) on 4 vCPUs (Intel Xeon), summing to 1.9 min.", "r²SCAN single point (16 atoms, 462 k-points, spin-polarised): 6.1 min on 32 vCPUs (Intel Xeon).", "r²SCAN single point with band energies (16 atoms, 462 k-points, bands at 212 k-points, spin-polarised): 83 s on 16 vCPUs (Intel Xeon).", "Together these used 4.5 vCPU-hours."]}}